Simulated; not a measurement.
{"formula": "RhPd3Sn2", "space_group": "Pmc2_1", "property": "relaxed structure and formation energy", "method": {"name": "r²SCAN", "program": "dft", "known_error": "On alloys and other crystals with few anions or none in our tests, it missed measured formation enthalpies by 0.05 eV per atom and volumes by 1.5% on average. Its competing phases and elements may have used any of our builds. Put on one zero, their energies agreed within 0.13 meV per atom in nine of ten, but about one magnetic run in fifty ended in another state."}, "notes": ["The values with spin–orbit coupling rest on a further run, with no atom moved. All the others leave it out.", "The hull is built from a list of measured and predicted phases of these elements, in the same method. Most of those were relaxed by a learned potential and then loosely by DFT, which in a few left the potential's cell as it was.", "In our tests the cohesive energies of 22 transition metals missed by 0.4 eV per atom on average, and a compound carries its elements' errors in proportion.", "The states at the Fermi level are averaged over about 0.1 eV.", "A label such as Pd1 counts that element's sites, in the structure's order.", "The formation energy is relative to fcc Rh, fcc Pd (ferromagnetic in r²SCAN, unlike the real metal; the moments lower that metal by about 10 meV per Pd atom) and grey Sn.", "Our list of phases has no other structure of this formula, so none was compared.", "r²SCAN puts grey tin, the reference for Sn, about 0.1 eV per atom too far below white tin, the metal (against the real difference in Mehl et al., arXiv:2010.07168). So a metal's formation energy can be about 0.1 eV too high for each Sn atom, as our fit to measured intermetallics also finds, with a wide scatter. That changes its energy above the hull only where elemental Sn is a competing phase."], "structure": {"cell": {"a": 4.206, "b": 8.188, "c": 5.765}, "sites": [["Pd", "2a", 0, 0.0406, 0], ["Pd", "2a", 0, 0.3126, 0.4062], ["Pd", "2b", 0.5, 0.1851, 0.7216], ["Rh", "2b", 0.5, 0.4566, 0.1167], ["Sn", "2a", 0, 0.3668, 0.861], ["Sn", "2b", 0.5, 0.1439, 0.2575]], "relaxed_in": "r²SCAN", "before_relaxation": {"source": "a guess, made by putting other elements into a known structure and scaling its cell", "space_group": "Pmc2_1", "cell": {"a": 4.132, "b": 7.95, "c": 6.14}, "sites": [["Pd", "2a", 0, 0.0601, 0], ["Pd", "2a", 0, 0.3035, 0.3966], ["Pd", "2b", 0.5, 0.186, 0.6967], ["Rh", "2b", 0.5, 0.4376, 0.0877], ["Sn", "2a", 0, 0.3686, 0.8088], ["Sn", "2b", 0.5, 0.1254, 0.2807]]}}, "values": {"formation_energy_eV_per_atom": -0.493, "energy_above_hull_meV_per_atom": 2, "cohesive_energy_eV_per_atom": 4.54, "band_gap_eV": 0.0, "states_at_fermi_level_per_eV_per_atom": 0.25, "unenhanced_sommerfeld_coefficient_mJ_per_K2_per_mol_of_atoms": 0.6, "density_g_per_cm3": 11.03, "volume_Å3_per_atom": 16.55, "magnetic_order": "none", "formation_energy_with_spin_orbit_eV_per_atom": -0.487, "band_gap_with_spin_orbit_eV": 0.0, "states_at_fermi_level_with_spin_orbit_per_eV_per_atom": 0.25, "dimensions_of_bonding": 3, "is_polar": true, "nearest_neighbours_Å": {"Pd–Sn": 2.64, "Rh–Sn": 2.67}, "neighbours": {"Pd1": "5 Sn (2 at 2.71, 1 at 2.79 and 2 at 2.94 Å) and 8 Pd at 2.90 to 3.23 Å", "Pd2": "5 Sn (1 at 2.64, 3 at 2.66 and 1 at 3.17 Å), 4 Rh (2 at 2.93 and 2 at 3.08 Å) and 4 Pd (1 at 2.94, 2 at 2.97 and 1 at 3.23 Å)", "Pd3": "5 Sn (4 at 2.70 and 1 at 3.11 Å), 6 Pd (2 at 2.90, 2 at 2.97 and 2 at 3.08 Å) and 2 Rh at 3.00 and 3.18 Å", "Rh": "5 Sn (2 at 2.67, 1 at 2.69 and 2 at 2.92 Å), 6 Pd at 2.93 to 3.18 Å and 2 Rh at 2.97 Å", "Sn1": "6 Pd (5 at 2.64 to 2.79 and 1 at 3.17 Å) and 4 Rh (2 at 2.67 and 2 at 2.92 Å)", "Sn2": "9 Pd at 2.66 to 3.11 Å and 1 Rh at 2.69 Å"}, "shortest_distances_of_other_pairs_Å": {"Sn–Sn": 3.6}, "lowest_mixture_of_other_formulas": [{"formula": "Pd2Sn", "space_group": "Pnma", "share_of_atoms": 0.5, "formation_energy_eV_per_atom": -0.528, "structure_is_from": "the Materials Project"}, {"formula": "RhPdSn", "space_group": "Pnma", "share_of_atoms": 0.5, "formation_energy_eV_per_atom": -0.463, "structure_is_from": "OQMD"}], "energy_above_that_mixture_meV_per_atom": 2}, "notes_on_the_results": {"notes": ["DFT reaches this structure both by itself and after a learned potential has taken the relaxation's first steps. No distortion of lower symmetry was looked for, except any that an order of spins or orbitals brings, so the crystal may be unstable against one.", "No lower state came from starting with parallel or opposed spins."]}, "run_times": {"relaxation_and_ground_state": ["The learned potential PET-MAD, first guess at the structure, which DFT may not use (12 atoms): 14 s on 4 vCPUs (AMD EPYC).", "r²SCAN single point, 9 runs (12 atoms): from 22 s (180 k-points, light settings) to 52 s (54 k-points, spin-polarised) on 4 vCPUs (Intel Xeon), summing to 5.6 min.", "r²SCAN single point, 6 runs: from 15 s (12 atoms, 168 k-points, spin-polarised, light settings) to 1.7 min (24 atoms, 90 k-points, spin-polarised, light settings) on 16 vCPUs, summing to 5.2 min.", "r²SCAN relaxation (12 atoms, 210 k-points, 6 steps): 20 s on 16 vCPUs (Intel Xeon).", "r²SCAN relaxation, 2 runs (12 atoms, 80 k-points): 21 s (2 steps) and 59 s (6 steps) on 4 vCPUs (Intel Xeon).", "r²SCAN single point with band energies (12 atoms, 240 k-points, bands at 212 k-points): 23 s on 16 vCPUs (AMD EPYC).", "r²SCAN single point with density of states (12 atoms, 108 k-points, 864-point k-mesh for the density of states): 32 s on 16 vCPUs (Intel Xeon).", "r²SCAN+SOC single point with density of states (12 atoms, 108 k-points, 864-point k-mesh for the density of states): 37 s on 16 vCPUs (AMD EPYC).", "Together these used 2.4 vCPU-hours."]}}